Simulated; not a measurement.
{"formula": "Sr3WO6", "space_group": "P2_1/c", "property": "quasiparticle band gap", "method": {"name": "G₀W₀ from r²SCAN, without phonons or spin–orbit coupling, but for the values that name the coupling", "program": "dft", "known_error": "In our tests on 47 oxides of early transition metals, G₀W₀ from r²SCAN was nearly always too wide: by 0.3 eV on average against ten band gaps, and by 1.2 against 37 edges of absorption. With Ti, V or Cr that is probably partly because our basis is incomplete."}, "notes": ["For the gap with spin–orbit coupling, each band edge is moved as the coupling moves it in r²SCAN.", "Excitons absorb light below this gap: by some tens of meV in a covalent semiconductor, by up to several tenths of an eV in an oxide, and by 1 to 4 eV where molecular ions or separate groups, such as NO₂⁻ or VO₄³⁻, hold them.", "The DFT code gives the quasiparticle levels, and our own scripts extrapolate them in plane waves and k-points and interpolate them onto a denser mesh of k-points.", "Coordinates of k are in the reciprocal axes of the conventional cell."], "values": {"band_gap_eV": 5.14, "gap_type": "indirect", "valence_top_at": "zone-boundary point k = (0, 0.5, 0.5)", "conduction_bottom_at": "Γ", "least_direct_gap_eV": 5.31, "least_direct_gap_at": "Γ", "numerical_error_eV": 0.07, "quasiparticle_weight_at_valence_top": 0.75, "quasiparticle_weight_at_conduction_bottom": 0.81, "gap_between_the_same_states_in_r²SCAN_eV": 3.51, "gap_between_the_same_states_with_bare_exchange_eV": 13.5, "band_gap_with_spin_orbit_eV": 5.08, "least_direct_gap_with_spin_orbit_eV": 5.26}, "structure": {"cell": {"a": 5.821, "b": 6.07, "c": 10.18, "beta": 124.89}, "sites": [["Sr", "2a", 0, 0, 0], ["Sr", "4e", 0.2314, 0.0519, 0.7454], ["W", "2d", 0.5, 0, 0.5], ["O", "4e", 0.1858, 0.1731, 0.4552], ["O", "4e", 0.2697, 0.7371, 0.4355], ["O", "4e", 0.385, 0.0467, 0.2828]], "relaxed_in": "r²SCAN", "starting_structure": "a calculated one from the Materials Project"}, "ground_state": {"method": "r²SCAN", "program": "dft", "energy_above_hull_meV_per_atom": 6, "band_gap_eV": 3.51, "band_gap_with_spin_orbit_eV": 3.46, "magnetic_order": "none"}, "notes_on_the_results": {"notes": ["On 24 k-points, with the screening and the empty bands cut off at 100 eV, G₀W₀'s gap is an unconverged 4.90 eV. Extrapolating the mesh, from 8 and 24 points, changes that by +0.01 eV. Extrapolating the basis, by runs with harder PAW files and cutoffs of up to 260 eV on a coarser mesh, and by a remainder that is fitted to higher cutoffs in small cells, changes it by +0.24 eV. An edge lies between the mesh's points, where the correction is interpolated. The numerical error is about ±0.07 eV, mostly from the basis.", "The remaining notes are on the crystal's structure and ground state.", "The crystal lies 6 meV per atom above another structure of this formula, one from the Materials Project in space group P1."]}, "run_times": {"this_property": ["G₀W₀@r²SCAN quasiparticle energies with their ground state, 4 runs (20 atoms): from 12 s (2 k-points, 750 bands, 100 eV screening cutoff) to 66 s (2 k-points, 1,514 bands, 165 eV screening cutoff) on 4 vCPUs (AMD EPYC), summing to 2.5 min.", "G₀W₀@r²SCAN quasiparticle energies with their ground state, 2 runs (20 atoms): 38 s (24 k-points, 750 bands, 100 eV screening cutoff) and 47 s (2 k-points, 2,903 bands, 260 eV screening cutoff) on 16 vCPUs (AMD EPYC).", "r²SCAN single point with band energies (20 atoms, 36 k-points, bands at 8 k-points): 16 s on 4 vCPUs (AMD EPYC).", "r²SCAN+SOC single point with band energies (20 atoms, 36 k-points, with a search for the band edges over many further k-points): 17 s on 16 vCPUs (AMD EPYC).", "Together these used 38 vCPU-minutes."]}}